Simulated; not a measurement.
{"formula": "BaCe2Se3", "space_group": "P-3m1", "property": "magnetic ground state among collinear orders", "method": {"name": "r²SCAN+rVV10", "program": "dft", "known_error": "On compounds of Ce, Yb and the actinides in our tests, it told rightly whether a magnet has a net moment or is an antiferromagnet in 29 of 41, and gave moments to 30 of 43 that have no magnetic order. Its competing phases and elements may have used any of our builds. Put on one zero, their energies agreed within 0.13 meV per atom in nine of ten, but about one magnetic run in fifty ended in another state."}, "notes": ["The moments are spins alone, and a site's is that within a sphere whose radius is about 0.4 of its atom's shortest bond.", "r²SCAN leaves the 4f electron of trivalent Ce at the Fermi level, which can make an insulator a metal. A partly filled 4f shell has several states in r²SCAN, and a calculation can end in one that is up to 0.1 eV per atom above the lowest.", "r²SCAN+rVV10 can give a metal moments that are too large, or that the real one lacks, and can choose the wrong order.", "The moment on Ce is the spin alone, without the orbital moment, which opposes the spin and is usually larger."], "caution": "Some of these results are doubtful; see the notes after them.", "structure": {"cell": {"a": 4.345, "c": 10.869}, "sites": [["Ba", "1a", 0, 0, 0], ["Ce", "2d", "1/3", "2/3", 0.346], ["Se", "1b", 0, 0, 0.5], ["Se", "2d", "1/3", "2/3", 0.8118]], "relaxed_in": "r²SCAN+rVV10", "starting_structure": "a calculated one from the Open Quantum Materials Database"}, "values": {"magnetic_order": "antiferromagnetic", "kind_of_order_is_decided_in_this_method": true, "net_moment_μB_per_formula_unit": 0.0, "site_moments_μB": {"Ce": [1.09, -1.09]}, "list_of_orders_from_another_structure_or_filling": [{"order": "the ground state's order (spins opposed in 2/3 of the Ce–Ce pairs at 4.20 Å, none at 6.03 Å and 2/3 at 7.97 Å)", "energy_meV_per_magnetic_atom": -129}, {"order": "spins opposed in 2/3 of the Ce–Ce pairs at 4.20 Å, none at 6.03 Å and 1/3 at 7.97 Å", "energy_meV_per_magnetic_atom": -128}, {"order": "spins opposed in 1/3 of the Ce–Ce pairs at 4.20 Å, all at 6.03 Å and 2/3 at 7.97 Å", "energy_meV_per_magnetic_atom": -87}, {"order": "spins opposed in 1/3 of the Ce–Ce pairs at 4.20 Å, all at 6.03 Å and 1/3 at 7.97 Å", "energy_meV_per_magnetic_atom": -86}, {"order": "parallel spins", "energy_meV_per_magnetic_atom": 0}]}, "ground_state": {"method": "r²SCAN+rVV10", "program": "dft", "energy_above_hull_meV_per_atom": 21}, "notes_on_the_results": {"notes": ["By their coarse meshes of k-points, the list's energies can be several meV off.", "Spins are opposed in 2/3 of the Ce–Ce pairs at 4.18 Å and in 2/3 at 4.34 Å. The spins form alternating (102) layers, 3.1 Å apart. The pairs that Se bridges at over 140° are Ce–Se–Ce at 6.03 Å (180°), all parallel.", "This is the lowest state found from 13 collinear starts. The list's distances and energies, per Ce, are from rougher runs with fewer k-points, on the structure to which parallel spins first relaxed. With the two compared states relaxed and with the full k-points, this state lies 21 meV per Ce below parallel spins. The list leaves out further states, from −6.0 up.", "Parallel spins gain 121 meV per Ce on leaving the crystal's symmetry, under which the electrons share a degenerate level's orbitals equally. That comes from filling some of those orbitals rather than others, together with the distortion, and mostly from the filling if the atoms hardly move. The comparison of the orders allows for it.", "Spin–orbit coupling, which the search of orders leaves out, splits an f shell's levels by itself, so the real crystal may gain nothing by distorting.", "The list is from before parallel spins gained 121 meV per Ce, so its differences hold much of that gain, and aren't couplings of the spins."]}}